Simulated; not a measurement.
{"formula": "TiOBr", "space_group": "P-1", "property": "relaxed structure and ground state", "method": {"name": "revPBE", "program": "dft", "in_general": "The crystal is relaxed with density functional theory in a plane-wave PAW code, using revPBE, a GGA functional, with spin. DFT starts from a learned potential's guess (PET-MAD or PET-OMat) where that lies near the starting structure, and from the starting structure too where the guess goes far. A few collinear magnetic orders are tried wherever a moment survives, and the relaxation keeps the starting symmetry unless such an order lowers it. All this is at 0 K, for perfectly ordered crystals, without zero-point energy, spin–orbit coupling, a Hubbard U or long-range dispersion forces.", "caveats": ["The ground state's runs didn't search the filling of the open d or f shell, so a state of lower energy, perhaps with a gap, may have been missed."]}, "caution": "Some of these results are doubtful; see the notes after them.", "values": {"volume_Å3_per_atom": 24.83, "density_g_per_cm3": 3.2, "formation_energy_eV_per_atom": -2.036, "band_gap_eV": 0.0, "magnetic_order": "antiferromagnetic", "net_spin_moment_μB_per_formula_unit": 0.0, "largest_atomic_spin_moment_μB": 0.06}, "structure": {"cell": {"a": 5.318, "b": 5.336, "c": 10.961, "alpha": 87.99, "beta": 77, "gamma": 79.5}, "sites": [["Ti", "2i", 0.2117, 0.4983, 0.0595], ["Ti", "2i", 0.2672, 0.9968, 0.9405], ["O", "2i", 0.0265, 0.7493, 0.943], ["O", "2i", 0.4807, 0.7505, 0.0414], ["Br", "2i", 0.1143, 0.2469, 0.7546], ["Br", "2i", 0.3851, 0.2531, 0.2467]], "relaxed_in": "revPBE", "starting_structure": "a measured one from the Crystallography Open Database", "before_relaxation": {"space_group": "Pmmn", "origin_choice": 2, "cell": {"a": 3.487, "b": 3.787, "c": 8.529}, "sites": [["Ti", "2a", 0.25, 0.25, 0.1108], ["O", "2b", 0.25, 0.75, 0.055], ["Br", "2b", 0.25, 0.75, 0.672]]}}, "measured": ["The calculation began from the structure of COD 1523160 (Zeitschrift für anorganische und allgemeine Chemie 387, 137, 1972)."], "notes_on_the_results": {"notes": ["Relaxed TiOBr: space group P-1, 12 atoms in the primitive cell, 24.83 Å³ per atom, 3.20 g/cm³", "The crystal began in space group Pmmn with 6 atoms in the primitive cell, and lost some of that symmetry.", "Neighbours: Ti1 has 4 O at 1.99 to 2.11 Å and 2 Br at 2.60 and 2.64 Å [TiO₄Br₂ octahedron, angles 81 to 111°]. Ti2 has 4 O at 1.99 to 2.11 Å and 2 Br at 2.60 and 2.64 Å [TiO₄Br₂ octahedron, angles 81 to 111°]. O1 has 4 Ti (2 at 1.99 and 2 at 2.09 Å). O2 has 4 Ti (2 at 2.04 and 2 at 2.11 Å). Br1 has 2 Ti at 2.60 Å (80° apart). Br2 has 2 Ti at 2.64 Å (82° apart). The shortest Ti–Ti distance is 2.84 Å.", "The strongest bonds, judged by their lengths, form layers, and the shortest contact between those is Br–Br at 5.43 Å.", "DFT ends in this structure from the starting structure. From a learned potential's guess it ends in another form, which isn't clearly lower.", "Formation energy: −2.036 eV per atom, from hcp Ti (space group P6_3/mmc), O₂ molecules and solid Br₂ (space group Cmce).", "Magnetism: antiferromagnetic, with no net moment. Spins are parallel out to 2.96 Å, and opposed in all of the Ti1–Ti1 pairs at 3.05 Å and in all of the Ti2–Ti2 pairs at 3.05 Å. The spins form (100) layers 2.4 to 2.7 Å apart, two up and two down. The pairs that O bridges at over 140° are Ti–O–Ti at 3.99 Å (178°), all parallel; and Ti–O–Ti at 4.20 Å (169°), all opposed. The moments within atomic spheres, whose radii are about 0.4 of each atom's shortest bond and so grow with it, are Ti2 ±0.06, Ti1 ±0.06 μB.", "This is the lowest state found from 16 collinear starts. With each relaxed and with the full k-points, this state lies 35 meV per Ti below parallel spins.", "This order's structure is far from that of the state with which it's compared, and no relaxation from it ended with parallel spins, so their difference isn't counted as a coupling.", "Band gap (revPBE): none, so it is a metal. The density of states at the Fermi level, averaged over about 0.1 eV, is 0.50 per eV per atom."], "on_the_method": {"caveats": ["Its layers, chains or molecules are all but unbound in this functional, so its volume probably depends on where the relaxation stopped."]}}, "run_times": {"this_calculation": ["revPBE single point, 32 runs: from 3 s (6 atoms, 120 k-points, light settings) to 17 s (12 atoms, 72 k-points, spin-polarised, light settings) on 4 vCPUs, summing to 4.5 min.", "revPBE single point, 8 runs (24 atoms, spin-polarised): from 7 s to 29 s (both of those: 36 k-points, light settings) on 16 vCPUs, summing to 1.9 min.", "revPBE relaxation, 5 runs (6 atoms): from 5 s (100 k-points, spin-polarised, 2 steps) to 25 s (270 k-points, 21 steps) on 4 vCPUs (AMD EPYC), summing to 79 s.", "revPBE relaxation, 24 runs: from 10 s (6 atoms, 270 k-points, spin-polarised, 8 steps) to 4.3 min (24 atoms, 72 k-points, spin-polarised, 12 steps) on 16 vCPUs, summing to 24 min.", "revPBE single point with band energies (24 atoms, 192 k-points, bands at 214 k-points, spin-polarised): 79 s on 16 vCPUs (AMD EPYC).", "Together these used 7.8 vCPU-hours."]}}